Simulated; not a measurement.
{"formula": "SrCuAsSe3", "space_group": "P2_1/m", "property": "band gap", "method": {"name": "HSE06, without phonons or spin–orbit coupling, but for the values that name the coupling", "program": "dft", "known_error": "In our tests on 80 compounds of Cu or Ag, HSE06 missed the measured gap by 0.35 eV on average, and was usually too narrow."}, "notes": ["The change that spin–orbit coupling makes to the gap is from HSE06 made self-consistent with it.", "Coordinates of k are in the reciprocal axes of the conventional cell."], "structure": {"cell": {"a": 8.336, "b": 3.995, "c": 8.845, "beta": 104.24}, "sites": [["Sr", "2e", 0.1885, 0.25, 0.2541], ["Cu", "2e", 0.0723, 0.25, 0.5815], ["As", "2e", 0.667, 0.25, 0.1427], ["Se", "2e", 0.1191, 0.25, 0.8739], ["Se", "2e", 0.5554, 0.25, 0.8424], ["Se", "2e", 0.7686, 0.25, 0.4728]], "relaxed_in": "r²SCAN", "starting_structure": "a calculated one from the Alexandria database"}, "values": {"band_gap_eV": 0.68, "gap_type": "indirect", "valence_top_at": "Γ", "conduction_bottom_at": "zone-boundary point k = (0.5, 0, 0)", "least_direct_gap_eV": 0.75, "least_direct_gap_at": "zone-boundary point k = (0.5, 0, 0)", "band_gap_with_spin_orbit_eV": 0.66, "least_direct_gap_with_spin_orbit_eV": 0.73}, "ground_state": {"method": "r²SCAN", "program": "dft", "energy_above_hull_meV_per_atom": 96, "band_gap_eV": 0.08, "magnetic_order": "none"}, "run_times": {"this_property": ["HSE06 single point with band energies, 6 runs (12 atoms): from 16 s (18 k-points, bands at 5 k-points) to 37 s (48 k-points, bands at 2 k-points) on 16 vCPUs (AMD EPYC), summing to 3.0 min.", "HSE06 single point, 3 runs (12 atoms): from 14 s (18 k-points) to 31 s (48 k-points) on 16 vCPUs (AMD EPYC), summing to 71 s.", "r²SCAN+SOC single point with band energies (12 atoms, 40 k-points, with a search for the band edges over many further k-points): 23 s on 16 vCPUs (AMD EPYC).", "HSE06+SOC single point with band energies, 2 runs (12 atoms, 48 k-points): 2.4 min (bands at 2 k-points) and 3.2 min (bands at 5 k-points) on 32 vCPUs (AMD EPYC).", "Together these used 4.2 vCPU-hours."]}}